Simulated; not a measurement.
{"fragment": "AlH2(CH2CHCH2)", "formula": "AlC3H7", "face": "IrAl(110)", "about": "Part of a network of reactions for the thermal atomic layer deposition of IrAl on itself. The slab was cut from the crystal at rev-vdW-DF2's lattice (a = 3.006 Å), and is 6.5 Å thick, with its lowest 50% of atoms held and Al and Ir outermost. In rev-vdW-DF2 it had the lowest surface energy, by only 1 to 3%, of 8 endings of 5 low-index faces that aren't polar, each in its smallest cell, at chemical potentials midway between those of the film's equilibria with its two neighbouring solids. In rev-vdW-DF2's tests of this slab with Cl, CO and an adatom, a finer k-mesh than the energies' moved an energy of adsorption by up to 0.04 eV (2.2%), a wider cell (where the site was the same) by 0.02 eV (1.0%), and more held layers by 0.08 eV (4.1%), where the percentages are of those energies' mean size.", "method": "Plane-wave PAW DFT. rev-vdW-DF2 made the structures and vibrations, from starts that learned potentials proposed, and r²SCAN+rVV10, optB88-vdW and RPBE are single points on those structures. optB88-vdW is close kin to rev-vdW-DF2, so their agreement shows little, and RPBE has no dispersion, so it binds large fragments too weakly. A star marks what is adsorbed. Each fragment is alone in its cell on a clean face, where a film that grows is crowded and rough. Energies are electronic, with no zero-point energy unless they say so. The slab is Al32Ir32, with its lowest 32 atoms held, in a cell of 1.02 nm² by 25 Å, with a dipole correction. Its k-mesh is 2×2 shifted for structures and 3×3 for energies, which are extrapolated from a Gaussian smearing of 0.2 eV. Each energy had a search for lower electronic states. rev-vdW-DF2's also tested for a magnet, and the other methods have spin only where it found one. Free molecules and solids were relaxed in rev-vdW-DF2 too, in cells and meshes of their own, and each method has one cutoff for them and the slab. Atoms count as bonded within 1.22 times the sum of their covalent radii plus 0.1 Å, and hollows of different stacking aren't told apart. Wavenumbers are with the slab held still, so by the reduced mass the stretch of a bond to one of its atoms is too low, by up to about half where that atom is much the lighter.", "search": "The learned potential PET-MAD relaxed 112 starts, which were made by docking it at random sites. It then tried 64 changes to the lowest. Another learned potential relaxed 144 more starts. DFT relaxed 7 of the proposed structures.", "known_errors": ["Against 9 binding energies of H, O and small molecules on Ru, Rh and Ir, derived from measurements, the mean absolute error was 0.33 eV (29% of the mean size) in rev-vdW-DF2, 0.49 (43%) in r²SCAN+rVV10, 0.33 (29%) in optB88-vdW and 0.29 (25%) in RPBE. In rev-vdW-DF2, all of them were too strong. RPBE's error is mostly that of NH₃ and two alkanes, which it binds too weakly or not at all. In rev-vdW-DF2, 7 differences between them of over 0.2 eV (0.61 on average) were 25% off, and 100% had the right sign. So rev-vdW-DF2 missed our pass mark (0.2 eV and 25%, with differences under 50% off and 85% right in sign). Trends between faces are barely tested. No measured case had a halogen, a precursor or a large ligand, or was on Mo or a compound.", "In all 26 whole reactions that were checked against tabulated enthalpies (of metal halides, carbonyls and RuO₄), all four methods put the way from the gaseous precursor to the film too far uphill, by a mean 1.6 to 1.9 eV a molecule (47% to 57% of the mean size). Their spread doesn't show this error, and how it's shared among the steps is unknown.", "A random 75 early fragments were searched again, about three times as hard and from another seed. In rev-vdW-DF2 that found a state over 0.1 eV lower (3% of a mean formation energy) in 6 of them, by at most 0.8 eV. The larger ones among them had had about 50 to 65 starts on PET-MAD, where later ones have 112."], "first_starts_that_became_something_else_on_PET-MAD": {"Al(CH2CHCH2)* + 2 H*": 34, "AlH(CH2CHCH2)* + H*": 29, "AlH(CH3CHCH2)*": 1, "AlH2* + CH2CHCH2*": 1}, "adsorption_energy_eV": {"reaction": "AlH2(CH2CHCH2)(g) → AlH2(CH2CHCH2)*", "rev-vdW-DF2": -3.72, "r²SCAN+rVV10": -4.26, "optB88-vdW": -3.56, "RPBE": -2.96, "range": "1.30 eV, 36% of their mean size (0.70 eV without RPBE)", "signs": "agree"}, "formation_energy_eV": {"reaction": "Al(solid) + 3 CH4(g) → AlH2(CH2CHCH2)* + 2.5 H2(g)", "rev-vdW-DF2": 0.37, "r²SCAN+rVV10": 0.25, "optB88-vdW": 0.35, "RPBE": 1.39, "range": "1.14 eV, 193% of their mean size (0.12 eV without RPBE)", "signs": "agree"}, "desorption": {"about": "Whole, by detailed balance with an ideal gas, assuming that every collision sticks with no barrier, on 15 sites a nm². It may react sooner. The adsorbate's atoms vibrate harmonically on a rigid slab, with imaginary modes and those under 50 cm⁻¹ raised to that, which understates the entropy of what is loosely bound.", "°C": [200, 300, 400], "rev-vdW-DF2_zero_point_change_on_adsorbing_eV": 0.04, "free_energy_of_adsorption_at_10_Pa_eV": {"rev-vdW-DF2": [-2.41, -2.15, -1.89], "r²SCAN+rVV10": [-2.94, -2.68, -2.42], "optB88-vdW": [-2.24, -1.98, -1.72], "RPBE": [-1.64, -1.38, -1.13]}, "log10_rate_constant_per_s": {"rev-vdW-DF2": [-21.6, -14.9, -10.2], "r²SCAN+rVV10": [-27.3, -19.6, -14.2], "optB88-vdW": [-19.9, -13.5, -9.0], "RPBE": [-13.5, -8.2, -4.5], "range": [13.8, 11.4, 9.7], "range_without_RPBE": [7.4, 6.1, 5.2]}}, "in_rev-vdW-DF2": {"bonded": "Al to 2 Al and 2 Ir; H to 1 Ir (×2)", "bonds_to_the_slab_Å": {"Al1–Ir(s)": [2.45, 2.45], "Al1–Al(s)": [2.81, 3.12], "H10–Ir(s)": [1.64], "H11–Ir(s)": [1.64]}, "own_bonds_Å": {"Al1–C2": 1.97, "C2–C5": 1.49, "C5–C7": 1.35}, "bader_charge_e": 0.89, "bader_charges_e": {"Al1": 1.99, "C2": -0.65, "C5": -0.09, "C7": -0.08}, "work_function_eV": {"clean": 5.22, "with_it": 4.5}, "d_band_centre_of_the_bonded_atoms_when_clean_eV": -1.69, "largest_move_of_a_slab_atom_Å": 0.19, "wavenumbers_cm-1": "44 54 97 102 146 210 244 285 323 336 407 568 574 594 668 709 879 910 962 991 1003 1161 1282 1384 1410 1589 1944 1954 2974 3023 3036 3050 3135", "poses_and_their_eV_above_it_on_the_structures_mesh": [["Al to 1 Al and 2 Ir; C to 1 Al; C to 1 Ir (×2); H to 1 Ir", -0.04], ["Al to 2 Al and 2 Ir; H to 1 Ir (×2)", 0.0], ["Al to 2 Al and 2 Ir; H to 1 Ir; H to 1 Al", 0.45], ["Al to 1 Al and 2 Ir; C to 1 Ir (×2); H to 1 Ir", 0.81]], "structure_Å": "Al1 0.00 0.00 1.84; C2 0.30 -0.24 3.77; H3 0.24 0.68 4.36; H4 -0.41 -0.99 4.16; C5 1.69 -0.76 3.61; H6 2.49 -0.01 3.65; C7 2.03 -2.03 3.31; H8 3.06 -2.31 3.13; H9 1.28 -2.83 3.25; H10 1.75 1.13 1.43; H11 -0.46 -2.03 1.42; Al(s) -1.64 1.16 -0.12; Al(s) 2.00 -1.41 -0.10; Ir(s) 1.05 1.14 -0.06; Ir(s) -0.72 -1.37 -0.06"}, "run_times": ["a search for a fragment's poses with the learned potential PET-MAD (75 atoms): 446 s on 16 vCPUs (AMD EPYC).", "relaxations with a learned potential, and not DFT (75 atoms): 32 s on one shared H100.", "rev-vdW-DF2 relaxation of a slab, 8 runs (64 to 75 atoms): 18 to 242 s each on 16 vCPUs (AMD EPYC, Intel Xeon).", "rev-vdW-DF2 single point on a slab, with a search for lower electronic states, 4 runs (64 to 75 atoms): 13 to 603 s each on 16 vCPUs (AMD EPYC, Intel Xeon).", "r²SCAN+rVV10 single point on a slab, with a search for lower electronic states, 2 runs (64 to 75 atoms): 79 to 107 s each on 16 vCPUs (AMD EPYC).", "optB88-vdW single point on a slab, with a search for lower electronic states, 2 runs (64 to 75 atoms): 30 to 75 s each on 16 vCPUs (AMD EPYC, Intel Xeon).", "RPBE single point on a slab, with a search for lower electronic states, 2 runs (64 to 75 atoms): 19 to 30 s each on 16 vCPUs (AMD EPYC).", "rev-vdW-DF2 force constants of an adsorbate by finite differences in the DFT code, 2 runs (75 atoms): 391 to 401 s each on 16 vCPUs (AMD EPYC)."]}